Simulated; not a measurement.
{"formula": "BaCr4Sb2O12", "space_group": "I4/m", "property": "effective masses", "method": {"name": "r²SCAN+U without spin–orbit coupling or phonons, as the bare bands' conductivity masses, averaged over each edge's carriers at 300 K", "program": "The DFT code and BoltzTraP2 26.3.1"}, "notes": ["A carrier's mass is the harmonic mean over directions.", "The distance to the next band is the least at one k-point, among the states within 0.1 eV of the edge.", "The moments are held in their order, which a real crystal may have lost at 300 K. Another order, even of nearly the same energy, can halve or double a heavy mass.", "Values are capped at 50 mₑ. A heavier mass is only rough, and the interpolation's noise can make it far too light.", "These masses can depend strongly on the U, and with the same U two codes differed by a quarter in one of our tests. Real carriers in such a crystal may hop as small polarons, which are left out.", "The remaining notes are on the crystal's structure and ground state.", "In our tests on oxides, the gap in r²SCAN with a U missed measured ones by 0.5 eV on average, and was about as often too wide as too narrow.", "r²SCAN+U can choose the wrong magnetic order, or give one to a crystal that really has none."], "caution": "Some of these results are doubtful; see the notes after them.", "structure": {"cell": {"a": 10.101, "c": 9.059}, "sites": [["Ba", "4e", 0, 0, 0.2191], ["Cr", "16i", 0.1506, 0.3322, 0.1654], ["Sb", "8h", 0.1643, 0.6482, 0], ["O", "8h", 0.1528, 0.1969, 0], ["O", "8h", 0.1608, 0.4562, 0], ["O", "16i", 0.0424, 0.6681, 0.1682], ["O", "16i", 0.1529, 0.2014, 0.3345]], "relaxed_in": "r²SCAN+U (U = 1 eV on Cr)", "starting_structure": "a guess, made by putting other elements into another crystal's structure, and relaxing or resizing it with learned potentials"}, "values": {"electron_mass_mₑ": 3.8, "electron_masses_by_direction_mₑ": {"in the ab plane": 7.2, "along c": 2.0}, "electron_density_of_states_mass_mₑ": 5.7, "effective_density_of_conduction_states_at_300_K_per_cm3": 3.4e+20, "distance_to_the_next_conduction_band_of_its_spin_eV": 0.0, "hole_mass_mₑ": 11, "hole_masses_by_direction_mₑ": {"in the ab plane": 7.7, "along c": "over 50"}, "hole_density_of_states_mass_mₑ": 12, "effective_density_of_valence_states_at_300_K_per_cm3": 1.1e+21, "distance_to_the_next_valence_band_of_its_spin_eV": 0.0}, "ground_state": {"method": "r²SCAN+U", "program": "dft", "energy_above_hull_meV_per_atom": 0, "magnetic_order": "antiferromagnetic"}, "notes_on_the_results": {"notes": ["Two bands of one spin meet at the conduction bottom, to within 5 meV.", "Holes: 7.71 mₑ in the ab plane and 80 along c, with a harmonic mean of 11.0. Their density-of-states mass, with all bands and valleys, is 12.5 mₑ. Two bands of one spin meet at the edge, to within 5 meV.", "The magnetic cell is twice as large as the crystal's primitive cell. That folds the bands, so the next band can be the same one, brought from another wavevector.", "The remaining notes are on the crystal's structure and ground state.", "In rougher runs, whose k-points may differ, another magnetic order lies only 2.0 meV per Cr above the one that is given, and has a gap in r²SCAN+U that is about 0.4 eV narrower."], "on_the_method": {"known_error": "We have no test on magnets or on bands as narrow as its electrons' and holes', whose masses depend strongly on the functional and the U, and whose real carriers often hop as small polarons."}}, "run_times": {"this_property": ["r²SCAN+U single point with band energies, 8 runs (76 atoms, 48 k-points, spin-polarised): from 47 s (bands at 1 k-point) to 7.2 min (bands at 160 k-points) on 16 vCPUs (AMD EPYC), summing to 37 min.", "BoltzTraP2, band interpolation and Boltzmann transport (76 atoms, 54 bands, 200 irreducible k-points): 7 s on 4 vCPUs (AMD EPYC).", "Together these used 9.8 vCPU-hours."]}}